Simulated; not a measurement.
{"formula": "SrMg2InSn", "space_group": "I4mm", "property": "plasma frequency and Fermi velocity", "method": {"name": "r²SCAN", "program": "The DFT code and BoltzTraP2 26.3.1", "known_error": "In our tests on 28 metals, its plasma frequencies missed the measured ones by 13% in the median and were mostly too high, most of all in the magnets Fe and FeSn, at 1.7 and 2.6 times the measured."}, "notes": ["BoltzTraP2 interpolated the bands from 153 irreducible k-points. The sums over the Fermi surface are at 300 K, without spin–orbit coupling. The plasma frequency is Drude's, unscreened. All electrons are taken to have one mean free path λ, which isn't calculated. Correlations that make electrons heavier are left out."], "values": {"plasma_frequency_eV": 4.05, "rms_fermi_velocity_1e5_m_per_s": 8.66, "resistivity_times_mean_free_path_1e-16_ohm_m2": 26.6, "lowest_plasma_frequency_eV": 2.7, "highest_plasma_frequency_eV": 4.58, "resistivity_times_mean_free_path_along_best_axis_1e-16_ohm_m2": 21.1, "resistivity_times_mean_free_path_along_worst_axis_1e-16_ohm_m2": 55.8}, "structure": {"cell": {"a": 4.709, "c": 12.603}, "sites": [["Sr", "2a", 0, 0, 0], ["Mg", "4b", 0, 0.5, 0.2474], ["In", "2a", 0, 0, 0.3843], ["Sn", "2a", 0, 0, 0.6094]], "relaxed_in": "r²SCAN", "starting_structure": "a calculated one from the Open Quantum Materials Database"}, "ground_state": {"method": "r²SCAN", "program": "dft", "energy_above_hull_meV_per_atom": 0, "magnetic_order": "none"}, "notes_on_the_results": {"notes": ["The plasma frequency is 4.58 eV in the ab plane and 2.70 along c, with a root mean square of 4.05. On their own k-mesh, these sums have 0.23 states per eV and atom at the Fermi level.", "The resistivity times λ is 21.1 × 10⁻¹⁶ Ω m² in the ab plane and 55.8 along c, with a harmonic mean of 26.6."]}, "run_times": {"this_property": ["r²SCAN single point with band energies, 2 runs (5 atoms, 400 k-points): 18 s (bands at 60 k-points) and 21 s (bands at 153 k-points) on 4 vCPUs (AMD EPYC).", "r²SCAN single point with band energies (5 atoms, 400 k-points, bands at 320 k-points): 11 s on 16 vCPUs (AMD EPYC).", "BoltzTraP2, band interpolation and Boltzmann transport, 2 runs (5 atoms, 3 bands): 8 s (60 irreducible k-points) and 8 s (153 irreducible k-points) on 4 vCPUs (AMD EPYC).", "Together these used 6.6 vCPU-minutes."]}}